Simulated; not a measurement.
{"film": "amorphous In–Ga–Zn oxide (In:Ga:Zn = 1:1:2)", "defect": "one added H", "method": "Plane-wave PAW DFT in VASP 6.6.1, with the potentials In_d, Ga_d_GW, Zn, O and H, at 450 eV, in a periodic amorphous cell of about 72 metal atoms, made self-consistent at the one k-point (¼, ¼, ¼). Each run begins with a rough one in PBEsol, which in a charged cell gives a BRMIX warning, as it starts from neutral atoms. Every run is a single point at a structure that r²SCAN relaxed in our DFT code, in a cell that a learned potential had quenched. A defect's structure is a minimum from a search about one site. It needn't be the lowest there, nor its charge the stable one. The cell has one defect for about 100 O, and a uniform background cancels any charge. Its O are matched to the perfect film's by the least movement, which also names any vacant site, and a distance from the defect is from the nearest of that site and its H. r²SCAN and LAK are meta-GGAs, and HSE06 is a screened hybrid. A quadrupole coupling, as NMR sees it, is C_Q = eQV_zz/h, where V_zz is the largest principal value in size of the electric field gradient at the nucleus, with the atoms at rest and no spin. η is that tensor's asymmetry, from 0 to 1, and near 1 the sign of C_Q means little. Q is 2.85783 for ²H, −25.58 for ¹⁷O, 772 for ¹¹⁵In, 107 for ⁷¹Ga and 122 for ⁶⁷Zn, in mb (Pyykkö, Mol. Phys. 116, 1328, 2018), the last good to 8%. The cores are frozen, so their polarisation is left out. The atoms described are any H, any hydroxyl's O, the nearest metal to any H on metal and, where electrons are trapped, the nearby metal or pair of metals whose spheres gain most s electrons in r²SCAN. Beside an H, those must also match the metals that hold the electrons in our DFT code. If that leaves no O or no metal, the most changed one is added, which is that within 4 Å whose 1s level the defect moves most, up or down. In, Ga and Zn count as bonded to O within 2.65, 2.35 and 2.5 Å, and to H within 2.45, 2.2 and 2.25, and H to O within 1.3.", "film's_making": "The film is modelled by 8 cubic, periodic and stoichiometric cells of 162 atoms, with no surface and no hydrogen of their own. A learned potential cooled each from a melt, at 30 K/ps from 1,900 to 700 K, at no pressure. Most compositions were cooled more slowly, but those like this one then tend to crystallise. r²SCAN relaxed the cells to zero pressure, though a cube keeps a shear stress of about 1 GPa, and aged them: it put a vacancy (neutral, and +2) or a proton at each O, or a hydride beside each metal atom, relaxed, undid that and relaxed again, and kept any form that was over 0.04 eV lower with no O–O or metal–metal bond. A wider search can still find lower ones. A sputtered or ALD film isn't made so, and its structure may differ.", "known_errors": "Against PySCF's r²SCAN with all electrons in 11 small molecules, the gradients at In, Ga and Zn were on average 10 to 12% too small with the usual potentials, and 2 to 4% with semicore ones, which free the next s and p shells. With either they were about 4% too small at O, and 3% too large at H. In four cells of amorphous InGaZnO₄, semicore potentials raised In's by 10%, Ga's by 9% and Zn's by 4%. No value here is corrected for that. In five defects' cells with the usual potentials, a cutoff of 600 eV or four k-points moved an element's in r²SCAN by under 1% on average. No larger cell was tried, and no second code has repeated a film.", "lab_check": "Against seven measured couplings of Zn, Ga and O in crystalline oxides and hydroxides, r²SCAN's median miss was 20%, which misses our bar of 15%, LAK's 20% and HSE06's 18%. r²SCAN's were 20 to 26% too small at three Ga, 43% at the one Zn, and up to 17% too large at three O. With semicore potentials, which we tried afterwards, its median miss was 18%. We found none at In or H, or in a film.", "series": "Quadrupole couplings: added H atoms in amorphous In–Ga–Zn oxide (In:Ga:Zn = 1:1:2)", "cell": {"name": "cell 4, site 136", "atoms_with_no_defect": "In18 Ga18 Zn36 O90", "side_Å": 12.73, "film's_density_g/cm³": 5.67}, "charge": "−1", "hydrogen_is": "H on metal", "atoms_within_4_Å_of_the_defect_or_described_below,_by_their_numbers_in_this_cell,_xyz_in_Å": "H 162: 0.00 0.00 0.00; Zn 46: 1.49 -0.66 0.45; In 9: -0.21 1.55 1.09; O 136: 0.24 0.17 2.58; O 80: 1.30 -2.02 -1.00; O 105: 0.79 2.68 -0.34; Ga 23: 0.37 -1.41 -2.49; O 88: -1.08 -0.36 -2.71; O 75: -2.28 1.88 0.63; O 113: 2.89 0.71 0.54; O 100: -0.83 -2.86 1.57; Zn 59: -0.82 -1.40 2.97; Zn 45: 0.52 -3.49 0.15; O 145: 2.51 -1.70 1.87; Zn 64: -0.87 1.55 -3.09; O 138: -2.64 -0.73 2.33; Ga 24: 2.57 2.51 0.20; Ga 28: -3.24 0.93 1.98", "about_this_form": ["This form came from a search for H on metal, which usually isn't the lowest at this charge: in r²SCAN a hydroxyl beside a metal–metal bond is often lower."], "nuclei": [{"nucleus": "²H of atom 162", "is": "an H on metal", "neighbours_(and_how_many_O_each_metal_has)": "Zn at 1.69 Å (3 O), In at 1.90 Å (4 O); nearest O at 2.60 and 2.60 Å", "C_Q_MHz": {"r²SCAN": 0.04, "LAK": 0.041, "HSE06": 0.041}, "η": {"r²SCAN": 0.91, "LAK": 0.91, "HSE06": 0.9}}, {"nucleus": "¹⁷O of atom 136", "is": "the most changed O within 4 Å", "neighbours_(and_how_many_O_each_metal_has)": "Ga at 1.86 Å (4 O), Zn at 1.93 Å (4 O), In at 2.08 Å (4 O)", "from_the_defect_Å": 2.6, "in_the_perfect_film": "Ga at 1.90 Å (4 O), Zn at 2.08 Å (4 O), In at 2.09 Å (4 O), Zn at 2.25 Å (5 O)", "moved_from_there_Å": 0.43, "in_the_perfect_film_in_r²SCAN": {"C_Q_MHz": 3.1, "η": 0.88}, "C_Q_MHz": {"r²SCAN": 3.8, "LAK": 3.55, "HSE06": 4.0}, "η": {"r²SCAN": 0.64, "LAK": 0.63, "HSE06": 0.64}}, {"nucleus": "⁶⁷Zn of atom 46", "is": "the nearest metal to an H on metal", "neighbours": "O at 1.95, 2.00 and 2.03 Å; H at 1.69 Å; nearest metal In at 2.85 Å", "from_the_defect_Å": 1.69, "in_the_perfect_film": "O at 1.87, 1.91, 2.03 and 2.08 Å; nearest metal In at 3.05 Å", "moved_from_there_Å": 0.28, "in_the_perfect_film_in_r²SCAN": {"C_Q_MHz": -26.8, "η": 0.47}, "C_Q_MHz": {"r²SCAN": 21.4, "LAK": 21.9, "HSE06": 22.0}, "η": {"r²SCAN": 0.5, "LAK": 0.48, "HSE06": 0.5}}], "other_atoms_within_4_Å": {"columns": "the atom (and its neighbours), its distance from the defect in Å, C_Q in MHz in the perfect film in r²SCAN, the same here in r²SCAN, LAK and HSE06, and η here in r²SCAN", "rows": ["In 9 (4 O and 1 H, was 4 O) 1.90 123 257 254 272 0.35", "O 80 (GaZn3, was GaZn2) 2.60 5.24 -2.59 -2.40 -2.73 0.42", "O 105 (InGaZn) 2.81 4.23 4.63 4.29 4.83 0.40", "Ga 23 (4 O) 2.88 20.7 -21.3 -21.3 -22.6 0.46", "O 88 (InGaZn) 2.94 5.44 5.33 5.00 5.50 0.50", "O 75 (InGa2Zn, was InGa2) 3.02 5.55 3.31 3.11 3.48 0.64", "O 113 (InGaZn) 3.02 3.71 3.45 3.13 3.65 0.91", "O 100 (InZn3) 3.37 -3.26 -3.62 -3.47 -3.83 0.88", "Zn 59 (4 O, was 5 O) 3.38 -9.7 -21.9 -22.3 -22.9 0.26", "Zn 45 (4 O) 3.53 14.3 -12.7 -12.9 -13.2 0.80", "O 145 (In2Zn2) 3.56 1.84 1.55 1.53 1.56 0.59", "Zn 64 (4 O) 3.56 -24.5 -20.1 -20.4 -21.2 0.47", "O 138 (In2GaZn) 3.59 -3.66 -4.25 -4.03 -4.40 0.22", "Ga 24 (4 O) 3.60 13.5 10.0 10.1 10.4 0.98", "Ga 28 (4 O) 3.91 26.9 24.9 25.0 25.8 0.65"]}, "run_times": ["r²SCAN ground state, with core levels and field gradients, in VASP, 2 runs (162 to 163 atoms): 636 to 841 s each on 16 vCPUs (AMD EPYC, Intel Xeon).", "LAK ground state, with core levels and field gradients, in VASP (163 atoms): 718 s on 16 vCPUs (Intel Xeon).", "HSE06 ground state, with core levels and field gradients, in VASP (163 atoms): 3,940 s on 16 vCPUs (AMD EPYC)."]}